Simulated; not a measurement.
{"formula": "K2MoO3(C2O4)·H2O", "space_group": "P2_1/c", "property": "magnetic ground state among collinear orders", "method": {"name": "r²SCAN+U+rVV10 (U = 2.7 eV on Mo)", "program": "dft", "known_error": "On oxides and halides with a U in our tests, it told rightly whether a magnet has a net moment or is an antiferromagnet in 158 of 184, missed measured ordered moments by 0.3 μB on average, and gave an order to 10 of 11 that really have none. Its competing phases and elements may have used any of our builds. Put on one zero, their energies agreed within 0.13 meV per atom in nine of ten, but about one magnetic run in fifty ended in another state."}, "notes": ["In our tests on oxides, the gap in r²SCAN with a U missed measured ones by 0.5 eV on average, and was about as often too wide as too narrow."], "values": {"magnetic_order": "none", "kind_of_order_is_decided_in_this_method": true, "net_moment_μB_per_formula_unit": 0.0}, "structure": {"cell": {"a": 8.623, "b": 12.614, "c": 7.374, "beta": 93.75}, "sites": [["K", "4e", 0.0932, 0.1106, 0.1964], ["K", "4e", 0.3658, 0.0143, 0.7237], ["Mo", "4e", 0.4361, 0.2336, 0.4321], ["H", "4e", 0.0018, 0.6215, 0.9216], ["H", "4e", 0.0758, 0.119, 0.7703], ["C", "4e", 0.2112, 0.7456, 0.5634], ["C", "4e", 0.271, 0.6321, 0.526], ["O", "4e", 0.0515, 0.0739, 0.6658], ["O", "4e", 0.0693, 0.7381, 0.0603], ["O", "4e", 0.1774, 0.5595, 0.4937], ["O", "4e", 0.2648, 0.1946, 0.9214], ["O", "4e", 0.317, 0.6853, 0.092], ["O", "4e", 0.3846, 0.1053, 0.3675], ["O", "4e", 0.4185, 0.6236, 0.5257], ["O", "4e", 0.4746, 0.2165, 0.675]], "relaxed_in": "r²SCAN+U+rVV10 (U = 2.7 eV on Mo)", "starting_structure": "a calculated one from the Materials Project"}, "ground_state": {"method": "r²SCAN+U+rVV10", "program": "dft", "energy_above_hull_meV_per_atom": 92}, "notes_on_the_results": {"notes": ["No moments survive from a start with parallel spins."]}}